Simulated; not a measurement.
{"formula": "IrSbSe", "space_group": "P2_13", "property": "electronic permittivity and Born charges", "method": {"name": "HSE06 perturbation theory, with the ions held, on the structure from r²SCAN", "program": "dft", "known_error": "In our tests of HSE06 on 19 crystals without moments, the electronic permittivity was typically 2% from the measured one, and at worst 35% too low."}, "notes": ["Those differ slightly, which adds to the error of any difference between the runs, and can by itself fail a check.", "The indices and the reflectance, at normal incidence, hold well below the gap and above the vibrations, and the polarisability is by Clausius and Mossotti's relation.", "Tensors have x along a and y in the plane of a and b, and a Born tensor is that of the atom at its site's listed position, with a row for each direction of the field.", "The structure's stability wasn't tested in HSE06.", "The values leave out spin–orbit coupling.", "The remaining notes are on the crystal's structure and ground state.", "The gap in r²SCAN is typically 20 to 30% too narrow, by our tests."], "caution": "Some of these results are doubtful; see the notes after them.", "values": {"electronic_permittivity": 14.5, "refractive_index": 3.81, "principal_refractive_indices": [3.81, 3.81, 3.81], "birefringence": 0.0, "reflectance_below_the_gap": 0.341, "electronic_polarisability_Å3_per_formula_unit": 11.8, "electronic_permittivity_tensor": [[14.5, 0, 0], [0, 14.5, 0], [0, 0, 14.5]], "born_charges_e": [{"site": "Ir", "mean": -3.66, "tensor": [[-3.66, -0.53, -0.83], [-0.83, -3.66, -0.53], [-0.53, -0.83, -3.66]]}, {"site": "Sb", "mean": 3.5, "tensor": [[3.5, 0.32, 0.13], [0.13, 3.5, 0.32], [0.32, 0.13, 3.5]]}, {"site": "Se", "mean": 0.16, "tensor": [[0.16, -0.06, 0.55], [0.55, 0.16, -0.06], [-0.06, 0.55, 0.16]]}]}, "structure": {"cell": {"a": 6.229}, "sites": [["Ir", "4a", 0.254, 0.254, 0.254], ["Sb", "4a", 0.626, 0.626, 0.626], ["Se", "4a", 0.8703, 0.8703, 0.8703]], "relaxed_in": "r²SCAN", "starting_structure": "a calculated one from the Materials Project"}, "ground_state": {"method": "r²SCAN", "program": "dft", "energy_above_hull_meV_per_atom": 0, "magnetic_order": "none"}, "notes_on_the_results": {"notes": ["The field's first k-mesh was too coarse, so HSE06's response is from a finer one.", "Where the gap without exact exchange is narrow or closed, as it is here, HSE06's electronic permittivity can be far off."]}, "run_times": {"this_property": ["HSE06 single point (12 atoms, 3×3×3 k-mesh): 17 s on 16 vCPUs (AMD EPYC).", "HSE06 DFPT permittivity and Born charges with their ground state (12 atoms, 3×3×3 k-mesh): 3.9 min on 16 vCPUs (AMD EPYC).", "HSE06 DFPT permittivity and Born charges with their ground state (12 atoms, 5×5×5 k-mesh, 10×10×10 k-mesh for the field's response in a reduced basis, 2×2×2 k-mesh for the exact exchange in that response): 15 min on 32 vCPUs (AMD EPYC).", "r²SCAN DFPT permittivity and Born charges with their ground state (12 atoms, 3×3×3 k-mesh): 84 s on 4 vCPUs (AMD EPYC).", "r²SCAN DFPT permittivity and Born charges with their ground state (12 atoms, 54 k-points, further k-points of its own for the field's response): 28 s on 16 vCPUs (AMD EPYC).", "Together these used 9.2 vCPU-hours."]}}